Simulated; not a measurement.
{"formula": "Cs3EuF6", "space_group": "R-3m", "property": "Mössbauer parameters", "of": {"nucleus": "151Eu"}, "method": {"name": "r²SCAN", "program": "dft", "known_error": "In our tests its isomer shifts missed 26 measured ones by 1.3 mm/s on average, of a range of 14."}, "notes": ["The parameters are for atoms at rest. Velocities are for the γ ray of 21.54 keV. The coupling is eQVzz, for the ground level's tabulated quadrupole moment Q of +903 mb (Stone, IAEA, INDC(NDS)-0833, 2021).", "The isomer shift is against EuF₃, from the density at the nucleus by a straight line that is fitted to the measured shifts of 26 sites. It spreads the shifts of Eu(II) about half as widely again as they are measured. For Eu(III) it has held only in oxides and a fluoride. Beside Cl and Br, r²SCAN left that ion partly divalent, and its shift 4 mm/s too low. We haven't compared this nucleus's calculated couplings with measured ones.", "Spin–orbit coupling is left out, which can move the gradients at and beside Eu. In our tests it moved some heavy elements' by next to nothing, and Bi's in Bi₂Se₃ by over half.", "The gradients are those of the magnetic state, whose order, uneven filling of the orbitals or slight distortion can give a site a gradient or an asymmetry that the structure's symmetry forbids.", "The remaining notes are on the crystal's structure and ground state.", "r²SCAN puts Eu's filled 4f levels too high, which narrows the gap of a compound of divalent Eu or closes it, and its volume can be 5% too small. It also binds trivalent Eu too weakly, by about 0.6 eV for each Eu atom beyond its usual error, in our test against measurement.", "Beside the open 4f shell of trivalent Ce, Eu or Yb, the gap in r²SCAN usually opens at the 4f levels, and was 4 to 8 times too narrow in our tests on five oxides.", "r²SCAN can choose the wrong magnetic order, or give one to a crystal that really has none."], "caution": "The crystal's structure or ground state is in some doubt; see the notes after the results.", "structure": {"cell": {"a": 6.747, "c": 19.846}, "sites": [["Cs", "3a", 0, 0, 0], ["Cs", "6c", 0, 0, 0.2187], ["Eu", "3b", 0, 0, 0.5], ["F", "18h", 0.1608, 0.8392, 0.5603]], "relaxed_in": "r²SCAN", "starting_structure": "a guess, made by putting other elements into another crystal's structure, and relaxing or resizing it with learned potentials"}, "values": {"sites": {"Eu": {"isomer_shift_mm_per_s": 2.3, "quadrupole_coupling_mm_per_s": null}}}, "ground_state": {"method": "r²SCAN", "program": "dft", "energy_above_hull_meV_per_atom": 20, "magnetic_order": "ferromagnetic", "kind_of_order_is_decided_in_this_method": false}, "notes_on_the_results": {"notes": ["At Eu the calculation gives a quadrupole coupling eQVzz of +9.75 mm/s, from Vzz = +7.76 along c and η = 0, with Vzz in 10²¹ V/m².", "No quadrupole coupling is given as a value, since the f shell isn't half full, and this calculation can't be relied on for which of its orbitals are filled.", "No hyperfine field is given, since in our tests at Eu and Gd its contact part was 3 to 8 times the whole measured field.", "The remaining notes are on the crystal's structure and ground state.", "The crystal's relaxation moved far from the starting structure.", "The crystal's relaxation began in space group Fm-3m with 10 atoms in the primitive cell, and didn't keep that symmetry.", "The crystal lies 20 meV per atom above another structure of this formula, one built by analogy in space group P2_1/c.", "Its Eu has a moment of about 6 μB, which marks it as trivalent, or nearly so. The real trivalent ion has no moment in its ground state, since its orbital moment, which is left out here, cancels its spin. r²SCAN also puts its one empty majority-spin 4f level at or just above the Fermi level, which closes any real gap or makes it far too narrow.", "The magnetic order is undecided, since the lowest states are too close to rank with confidence."]}, "run_times": {"this_property": ["r²SCAN single point with electric field gradients (10 atoms, 200 k-points, spin-polarised): 31 s on 4 vCPUs (AMD EPYC)."]}}